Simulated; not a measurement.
{"formula": "Y8Si3Te4Se", "space_group": "R-3m", "property": "electric field gradients and quadrupole couplings", "method": {"name": "r²SCAN+rVV10", "program": "dft", "known_error": "In our tests on 74 crystals, 83 quadrupole couplings of various elements lay typically 10% from the measured ones, and within 25% four times in five, though small ones can be far off."}, "notes": ["The gradients are for atoms at rest. Vzz is the tensor's principal value of largest size. A site's number counts its element's sites in the structure's order.", "Spin–orbit coupling is left out, which can move the gradients at and beside Te. In our tests it moved some heavy elements' by next to nothing, and Bi's in Bi₂Se₃ by over half."], "caution": "Some of these results are doubtful; see the notes after them.", "values": {"sites": {"Y1": {"Vzz_1e21_V_per_m2": 0.38, "asymmetry": 0.0}, "Y2": {"Vzz_1e21_V_per_m2": 4.35, "asymmetry": 0.26}, "Si": {"Vzz_1e21_V_per_m2": 0.26, "asymmetry": 0.91}, "Te1": {"Vzz_1e21_V_per_m2": 1.52, "asymmetry": 0.0}, "Te2": {"Vzz_1e21_V_per_m2": 4.01, "asymmetry": 0.83}, "Se": {"Vzz_1e21_V_per_m2": 0.64, "asymmetry": 0.0, "Vzz_axis": "along c"}}}, "structure": {"cell": {"a": 8.407, "c": 21.151}, "sites": [["Y", "6c", 0, 0, 0.2399], ["Y", "18h", 0.1621, 0.8379, 0.0936], ["Si", "9d", 0.5, 0, 0.5], ["Te", "3a", 0, 0, 0], ["Te", "9e", 0.5, 0, 0], ["Se", "3b", 0, 0, 0.5]], "relaxed_in": "r²SCAN+rVV10", "starting_structure": "a calculated one from the Alexandria database"}, "ground_state": {"method": "r²SCAN+rVV10", "program": "dft", "energy_above_hull_meV_per_atom": 0, "magnetic_order": "none"}, "notes_on_the_results": {"notes": ["By Löwdin's projections, Se's p orbital along the axis of Vzz holds 1.59 electrons, and the two across it 1.56 each on average. These counts move charge from anions to cations, so they compare only between sites with like neighbours, and to about 0.03 electron. In our tests an imbalance of under 0.2 electron followed the gradient poorly.", "At Y1, Y2, Si, Te1 and Te2, a coarser mesh of k-points may change the gradient by up to a quarter, or by 0.04 × 10²¹ V/m² where it is small.", "Where the asymmetry is near 1, Vzz's sign and axis say little."]}, "run_times": {"this_property": ["r²SCAN+rVV10 single point with electric field gradients, 2 runs (16 atoms): 15 s (6×6×6 k-mesh) and 21 s (448 k-points) on 16 vCPUs (AMD EPYC).", "r²SCAN+rVV10 single point (16 atoms, 8×8×8 k-mesh): 36 s on 16 vCPUs (AMD EPYC).", "Together these used 19 vCPU-minutes."]}}